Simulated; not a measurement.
{"formula": "CaCu2Zn2", "space_group": "I4/mmm", "property": "relaxed structure and formation energy", "method": {"name": "r²SCAN", "program": "dft", "known_error": "On alloys and other crystals with few anions or none in our tests, it missed measured formation enthalpies by 0.05 eV per atom and volumes by 1.5% on average. Its competing phases and elements may have used any of our builds. Put on one zero, their energies agreed within 0.13 meV per atom in nine of ten, but about one magnetic run in fifty ended in another state."}, "notes": ["A learned potential took the relaxation's first steps, and DFT finished it. No distortion of lower symmetry was looked for, except any that an order of spins or orbitals brings, so the crystal may be unstable against one.", "The hull is built from a list of measured and predicted phases of these elements, in the same method. Most of those were relaxed by a learned potential and then loosely by DFT, which in a few left the potential's cell as it was.", "In our tests the cohesive energies of 22 transition metals missed by 0.4 eV per atom on average, and a compound carries its elements' errors in proportion.", "The states at the Fermi level are averaged over about 0.1 eV.", "The formation energy is relative to fcc Ca, fcc Cu and hcp Zn.", "Our list of phases has no other structure of this formula, so none was compared."], "values": {"formation_energy_eV_per_atom": -0.162, "energy_above_hull_meV_per_atom": 62, "cohesive_energy_eV_per_atom": 2.72, "band_gap_eV": 0.0, "states_at_fermi_level_per_eV_per_atom": 0.4, "unenhanced_sommerfeld_coefficient_mJ_per_K2_per_mol_of_atoms": 0.95, "density_g_per_cm3": 5.74, "volume_Å3_per_atom": 17.25, "magnetic_order": "none", "dimensions_of_bonding": 3, "is_polar": false, "nearest_neighbours_Å": {"Cu–Cu": 2.39, "Cu–Zn": 2.48, "Ca–Cu": 3.11}, "neighbours": {"Ca": "8 Cu at 3.11 Å and 8 Zn at 3.32 Å", "Cu": "1 Cu at 2.39 Å, 4 Zn at 2.48 Å and 4 Ca at 3.11 Å", "Zn": "4 Cu at 2.48 Å, 4 Zn at 2.87 Å and 4 Ca at 3.32 Å [distorted cuboctahedron]"}, "lowest_mixture_of_other_formulas": [{"formula": "Ca2Cu5Zn5", "space_group": "Pmmm", "share_of_atoms": 0.4, "formation_energy_eV_per_atom": -0.22, "structure_is_from": "Alexandria"}, {"formula": "Ca2Cu7Zn3", "space_group": "P2/m", "share_of_atoms": 0.4, "formation_energy_eV_per_atom": -0.181, "structure_is_by_analogy": true}, {"formula": "CaZn2", "space_group": "Imma", "share_of_atoms": 0.2, "formation_energy_eV_per_atom": -0.318, "structure_is_from": "the Materials Project"}], "energy_above_that_mixture_meV_per_atom": 62}, "structure": {"cell": {"a": 4.055, "c": 10.493}, "sites": [["Ca", "2a", 0, 0, 0], ["Cu", "4e", 0, 0, 0.386], ["Zn", "4d", 0, 0.5, 0.25]], "relaxed_in": "r²SCAN", "before_relaxation": {"source": "a calculated one from the Alexandria database", "space_group": "I4/mmm", "cell": {"a": 4.124, "c": 10.56}, "sites": [["Ca", "2a", 0, 0, 0], ["Cu", "4e", 0, 0, 0.3864], ["Zn", "4d", 0, 0.5, 0.25]]}}, "notes_on_the_results": {"notes": ["No lower state came from starting with parallel spins."]}, "run_times": {"relaxation_and_ground_state": ["The learned potential PET-MAD, first guess at the structure, which DFT may not use (5 atoms): 13 s on 4 vCPUs (AMD EPYC).", "r²SCAN single point, 5 runs (5 atoms): from 4 s (400 k-points, light settings) to 9 s (400 k-points, spin-polarised, light settings) on 4 vCPUs, summing to 31 s.", "r²SCAN relaxation, 2 runs (5 atoms): 8 s (512 k-points, 6 steps) and 10 s (972 k-points, 5 steps) on 4 vCPUs (AMD EPYC).", "r²SCAN single point with band energies (5 atoms, 512 k-points, bands at 210 k-points): 16 s on 4 vCPUs (Intel Xeon).", "Together these used 5.2 vCPU-minutes."]}}